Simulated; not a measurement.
{"fragment": "SiH3Cl", "formula": "SiH3Cl", "covered_by": "CH3CH(CH3)O*, 6 in the cell, or 4.4 a nm²", "face": "C54-TiSi₂(111)", "about": "Part of a network of reactions for the thermal atomic layer deposition of TiSi2 on itself. The slab was cut from the crystal at rev-vdW-DF2's lattice (a = 4.805, b = 8.267, c = 8.541 Å), and is 6.9 Å thick, with its lowest 42% of atoms held and Si outermost. In rev-vdW-DF2 it had the lowest surface energy of 26 endings of 9 low-index faces that aren't polar, each in its smallest cell, at chemical potentials midway between those of the film's equilibria with its two neighbouring solids. In rev-vdW-DF2's tests of this slab with Cl, CO and an adatom, a finer k-mesh than the energies' moved an energy of adsorption by up to 0.01 eV (1.1%), a wider cell (where the site was the same) by 0.006 eV (0.5%), and more held layers by 0.04 eV (3.5%), where the percentages are of those energies' mean size. The film is taken to be this form of the crystal, though it may grow in another, or be amorphous.", "method": "Plane-wave PAW DFT in our DFT code. rev-vdW-DF2 made the structures and vibrations, from starts that learned potentials proposed, and r²SCAN+rVV10, optB88-vdW and RPBE are single points on those structures. optB88-vdW is close kin to rev-vdW-DF2, so their agreement shows little. RPBE has no dispersion, so it binds large fragments too weakly, to the slab and to each other. A star marks what is adsorbed. Energies are electronic, with no zero-point energy unless they say so. PET-MAD ran with D3 dispersion. The slab is Ti24Si48, with its lowest 30 atoms held, in a cell of 1.36 nm² by 27.5 Å, with a dipole correction. Its k-mesh is 2×2 shifted for structures and 3×3 for energies, which are extrapolated from a Gaussian smearing of 0.2 eV. Each energy had a search for lower electronic states. rev-vdW-DF2's also tested for a magnet, and the other methods have spin only where it found one. In a bond or a structure the slab's atoms are marked (s) and the layer's (l), and z is from the slab's highest atom under the layer alone. Atoms count as bonded within 1.22 times the sum of their covalent radii plus 0.1 Å, and hollows of different stacking aren't told apart. Wavenumbers are with the slab held still, so by the reduced mass the stretch of a bond to one of its atoms is too low, by up to about half where that atom is much the lighter. The layer is held still too, so the stretch of a heavy atom's bond to one of its light atoms can be several times too low. The layer's copies are spectators, and whatever the equation names is added to them. Every structure has that same count, which stay whole on the slab but are arranged anew, and its energy is taken against the layer alone, as its own search arranged it, which needn't be the lowest way. What is added can squeeze the spectators into the rest of a small cell, which can cost more than on a wide face at this coverage. Only a metal atom that is added, bare or in a complex, may bond to spectators, and not if one of its ligands is their like. Any other bond to one counts as another species, and so as another step. Whether such a layer would form, or last at a process's temperature, isn't tested here.", "the_layer_alone_in_rev-vdW-DF2": {"copies_by_their_bonds": {"O to 1 Si": 3, "O to 1 Si and 1 Ti": 3}, "it_rebuilds_the_face": "It moves atoms of the slab by up to about 1.1 Å."}, "known_errors": ["Against 9 binding energies of H, O and small molecules on Ru, Rh and Ir, derived from measurements, the mean absolute error was 0.33 eV (29% of the mean size) in rev-vdW-DF2, 0.49 (43%) in r²SCAN+rVV10, 0.33 (29%) in optB88-vdW and 0.29 (25%) in RPBE. In rev-vdW-DF2, all of them were too strong. RPBE's error is mostly that of NH₃ and two alkanes, which it binds too weakly or not at all. In rev-vdW-DF2, 7 differences between them of over 0.2 eV (0.61 on average) were 25% off, and 100% had the right sign. So rev-vdW-DF2 missed our pass mark (0.2 eV and 25%, with differences under 50% off and 85% right in sign). Trends between faces are barely tested. No measured case had a halogen, a precursor or a large ligand, or was on Mo or a compound.", "That check is of clean faces. Among spectators only two values were checked, water's binding among O on Ru and CO's barrier to burning among O on Rh (with 0.44 of a layer, against the measured 0.5), and the mean absolute error was 0.18 eV (20% of the mean size) in rev-vdW-DF2, 0.33 (37%) in r²SCAN+rVV10, 0.18 (21%) in optB88-vdW and 0.27 (30%) in RPBE. These are too few for a pass.", "A lower arrangement may exist. A fragment that is no step's reactant has seldom had such a start.", "Of 161 random states and tops on covered faces, a search twice as long from another seed found one lower by over 0.1 eV for 29 (18%), by 1.12 eV at most, and only a higher one for 25. It found one for 1 of the 2 that had none.", "In 14 random cases with no spin in the narrower cells, VASP's r²SCAN+rVV10 gave the saddles' heights over their two ends within 0.008 eV of this program's on average (1.0% of their mean size), and 0.04 eV at worst."], "search": "The learned potential PET-MAD relaxed 112 starts, and then 64 changes to the lowest. The starts brought the free molecule down onto the layer or into a hole in it, or took its poses from the clean face, so a lower form may lie behind a barrier. One more had DFT's state on the clean face, held while the spectators settled. Some were set aside, as one of the slab's atoms left its site (4 starts); it broke up (4 starts); two spectators came within bonding distance (2 starts). Another learned potential relaxed the lowest again. DFT relaxed 7 of the proposed structures.", "reaction": "SiH3Cl(g) → SiH3Cl*", "its_energy_eV": {"covered": {"rev-vdW-DF2": -0.22, "r²SCAN+rVV10": -0.21, "optB88-vdW": -0.32, "RPBE": 0.09, "range": "0.41 eV, 195% of their mean size (0.11 eV without RPBE)", "signs": "differ, but only by RPBE's"}, "clean": {"rev-vdW-DF2": -0.28, "r²SCAN+rVV10": -0.28, "optB88-vdW": -0.35, "RPBE": 0.14}}, "rise_from_the_clean_face_eV": {"rev-vdW-DF2": 0.06, "r²SCAN+rVV10": 0.07, "optB88-vdW": 0.03, "RPBE": -0.05, "range": "0.12 eV, of values near zero (0.04 eV without RPBE)", "signs": "differ, but only by RPBE's"}, "in_rev-vdW-DF2": {"bonded": "it lies clear of the slab", "bonded_on_the_clean_face": "no bond to the slab", "bonds_to_the_slab_Å": "none, and the nearest contact is 5.51 Å", "own_bonds_Å": {"Si1–H2": 1.49, "Si1–H3": 1.49, "Si1–H4": 1.49, "Si1–Cl5": 2.07}, "bader_charge_e": 0.0, "bader_charges_e": {"Si1": 2.69, "H2": -0.64, "H3": -0.64, "H4": -0.65, "Cl5": -0.76}, "work_function_eV": {"the_layer_alone": 3.12, "with_it": 3.08}, "wavenumbers_cm-1": "17 29 38 43 60 110 515 638 640 914 923 924 2180 2197 2198", "to_the_nearest_spectators_Å": ["H3–H(l) 2.52", "Cl5–H(l) 3.02", "Cl5–H(l) 3.25"], "structure_Å": "Si1 0.00 0.00 5.90; H2 1.32 -0.33 5.30; H3 -1.08 -0.82 5.28; H4 0.03 -0.19 7.37; Cl5 -0.41 2.00 5.52; H(l) -0.56 -2.34 3.35; H(l) 0.89 1.31 2.89; H(l) -1.78 2.64 2.65"}, "doubts": ["Some of these results are doubtful; see the notes after them."], "notes_on_the_results": {"doubts": ["SiH3Cl*, with the layer, moves an atom of the slab by about 1.12 Å, so it doesn't simply lie on the face as that was cut.", "In rev-vdW-DF2 2 of 7 starts of SiH3Cl* didn't stay as they were. The lowest of those became SiH2Cl* + H*, 0.48 eV above the given state, which may be short-lived.", "SiH3Cl* on the clean face has a pose 0.24 eV lower in rev-vdW-DF2 that counts as broken, though its Si–H distance is only 1.93 Å, so its energy depends on where a bond is taken to end.", "In rev-vdW-DF2 3 of 5 starts of SiH3Cl* on the clean face didn't stay as they were. The lowest of those became SiH2Cl* + H*, 0.24 eV below the given state, which may be short-lived."]}, "run_times": ["a search for a fragment's layers with the learned potential PET-MAD (204 atoms): 7,792 s on 16 vCPUs (AMD EPYC).", "anneals by molecular dynamics, and relaxations with a learned potential, and not DFT (138 atoms): 134 s on one shared H100.", "relaxations with a learned potential, and not DFT, 2 runs (138 to 143 atoms): 2 to 3 s each on one shared H100.", "rev-vdW-DF2 relaxation of a slab in our DFT code, 12 runs (138 to 143 atoms): 148 to 1,340 s each on 16 vCPUs (AMD EPYC, Intel Xeon).", "rev-vdW-DF2 single point on a slab in our DFT code, with a search for lower electronic states, 8 runs (138 to 143 atoms): 22 to 842 s each on 16 vCPUs (AMD EPYC, Intel Xeon).", "a search for a fragment's poses with the learned potential PET-MAD (77 atoms): 206 s on 16 vCPUs (AMD EPYC).", "a search for a fragment's poses among spectators with the learned potential PET-MAD (143 atoms): 2,839 s on 16 vCPUs (AMD EPYC).", "a search for spectators' places around a held fragment with the learned potential PET-MAD (143 atoms): 511 s on 16 vCPUs (AMD EPYC).", "r²SCAN+rVV10 single point on a slab in our DFT code, with a search for lower electronic states, 5 runs (138 to 143 atoms): 139 to 306 s each on 16 vCPUs (AMD EPYC, Intel Xeon).", "optB88-vdW single point on a slab in our DFT code, with a search for lower electronic states, 5 runs (138 to 143 atoms): 46 to 179 s each on 16 vCPUs (AMD EPYC, Intel Xeon).", "RPBE single point on a slab in our DFT code, with a search for lower electronic states, 5 runs (138 to 143 atoms): 53 to 288 s each on 16 vCPUs (AMD EPYC, Intel Xeon).", "rev-vdW-DF2 force constants of an adsorbate by finite differences in our DFT code (143 atoms): 491 s on 16 vCPUs (AMD EPYC).", "rev-vdW-DF2 relaxation with a molecule's height held in our DFT code, with the learned potential PET-MAD choosing the steps (143 atoms): 168 s on 16 vCPUs (Intel Xeon)."]}